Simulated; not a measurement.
{"formula": "LiFePO4", "space_group": "Pnma", "property": "cell", "units": {"volume": "Å³ per atom", "a": "Å", "b": "Å", "c": "Å"}, "notes": ["The measured volume is a single paper's, mostly at room temperature, and other papers' can differ from it by 1 or 2%.", "A calculated cell leaves out zero-point and thermal expansion, unless its method names them.", "The starting structure is a measured one from the Crystallography Open Database, with 28 atoms in the primitive cell.", "The ground states with a U are in r²SCAN+U (U = 2.5 eV on Fe) and PBE+U (U = 3.5 eV on Fe).", "Each ground state has the lowest of a few collinear magnetic orders, which needn't be the real crystal's.", "A method without structure_from relaxed the crystal itself. Its time sums all of its runs on this crystal, with any search of magnetic orders. A method with structure_from starts from that ground state, whose runs its time leaves out, and so does one with relaxed_again_from, which then relaxes the crystal by its own method. Runs on elements and free atoms, which many crystals share, are mostly left out too. Machines differ, so like runs' times can differ severalfold. K-points are counted before symmetry."], "caution": "Some of these results are doubtful; see the notes after them.", "calculated": {"the local density approximation": [{"method": "LDA", "program": "our DFT code", "notes": ["The ground state's runs didn't search the filling of the open d or f shell, so a state of lower energy, perhaps with a gap, may have been missed."], "values": {"volume": 9.71, "a": 10.044, "b": 5.868, "c": 4.615}, "magnetic_order": "antiferromagnetic", "vCPU_hours": 11, "longest_run": "Our DFT code, LDA relaxation (56 atoms, 75 k-points, spin-polarised, 6 steps): 16 min on 16 vCPUs (Intel Xeon)"}], "GGAs": [{"method": "AM05", "program": "VASP 6.6.1", "values": {"volume": 10.3, "a": 10.259, "b": 5.98, "c": 4.701}, "magnetic_order": "antiferromagnetic"}, {"method": "BLYP", "program": "our DFT code", "values": {"volume": 10.96, "a": 10.565, "b": 6.08, "c": 4.778}, "magnetic_order": "antiferromagnetic", "vCPU_hours": 2.4, "longest_run": "Our DFT code, BLYP single point (28 atoms, 40 k-points, spin-polarised, light settings): 2.5 min on 4 vCPUs (Intel Xeon)"}, {"method": "PBE", "program": "VASP 6.6.1", "values": {"volume": 10.62, "a": 10.406, "b": 6.043, "c": 4.731}, "magnetic_order": "antiferromagnetic"}, {"method": "PBE", "program": "our DFT code", "values": {"volume": 10.63, "a": 10.411, "b": 6.041, "c": 4.734}, "magnetic_order": "antiferromagnetic", "vCPU_hours": 3.0, "longest_run": "Our DFT code, PBE relaxation (28 atoms, 72 k-points, spin-polarised, 6 steps): 2.5 min on 16 vCPUs (Intel Xeon)"}, {"method": "PBEsol", "program": "our DFT code", "values": {"volume": 10.18, "a": 10.22, "b": 5.969, "c": 4.673}, "magnetic_order": "antiferromagnetic", "vCPU_hours": 3.2, "longest_run": "Our DFT code, PBEsol single point with band energies (28 atoms, 140 k-points, bands at 108 k-points, spin-polarised): 2.6 min on 16 vCPUs (Intel Xeon)"}, {"method": "PBEsol", "program": "VASP 6.6.1", "values": {"volume": 10.19, "a": 10.217, "b": 5.975, "c": 4.673}, "magnetic_order": "antiferromagnetic"}, {"method": "revPBE", "program": "our DFT code", "values": {"volume": 11.01, "a": 10.558, "b": 6.098, "c": 4.79}, "magnetic_order": "antiferromagnetic", "vCPU_hours": 1.8, "longest_run": "Our DFT code, revPBE single point (28 atoms, 40 k-points, spin-polarised, light settings): 74 s on 4 vCPUs (Intel Xeon)"}, {"method": "RPBE", "program": "our DFT code", "values": {"volume": 11.11, "a": 10.599, "b": 6.114, "c": 4.802}, "magnetic_order": "antiferromagnetic", "vCPU_hours": 2.3, "longest_run": "Our DFT code, RPBE relaxation (28 atoms, 90 k-points, spin-polarised, 9 steps): 2.5 min on 16 vCPUs (Intel Xeon)"}], "GGAs with dispersion forces": [{"method": "BEEF-vdW", "program": "VASP 6.6.1", "values": {"volume": 10.76, "a": 10.491, "b": 6.056, "c": 4.741}, "magnetic_order": "antiferromagnetic"}, {"method": "optB86b-vdW", "program": "VASP 6.6.1", "values": {"volume": 10.32, "a": 10.266, "b": 6, "c": 4.69}, "magnetic_order": "antiferromagnetic"}, {"method": "optB88-vdW", "program": "VASP 6.6.1", "values": {"volume": 10.4, "a": 10.309, "b": 6.01, "c": 4.7}, "magnetic_order": "antiferromagnetic"}, {"method": "PBE+D3", "program": "our DFT code", "caution": "Some of these results are doubtful; see the notes after them.", "values": {"volume": 10.43, "a": 10.375, "b": 6.001, "c": 4.69}, "magnetic_order": "antiferromagnetic", "vCPU_hours": 4.8, "longest_run": "Our DFT code, PBE+D3 relaxation (28 atoms, 90 k-points, spin-polarised, 21 steps): 6.9 min on 16 vCPUs (Intel Xeon)"}, {"method": "rev-vdW-DF2", "program": "VASP 6.6.1", "values": {"volume": 10.35, "a": 10.286, "b": 6.002, "c": 4.693}, "magnetic_order": "antiferromagnetic"}, {"method": "revPBE+D3", "program": "our DFT code", "caution": "Some of these results are doubtful; see the notes after them.", "values": {"volume": 10.41, "a": 10.352, "b": 6.006, "c": 4.69}, "magnetic_order": "antiferromagnetic", "vCPU_hours": 4.5, "longest_run": "Our DFT code, revPBE+D3 relaxation (28 atoms, 90 k-points, spin-polarised, 22 steps): 7.6 min on 16 vCPUs (Intel Xeon)"}, {"method": "rVV10", "program": "VASP 6.6.1", "values": {"volume": 10.55, "a": 10.368, "b": 6.036, "c": 4.719}, "magnetic_order": "antiferromagnetic"}, {"method": "vdW-DF-cx", "program": "VASP 6.6.1", "values": {"volume": 10.28, "a": 10.232, "b": 5.997, "c": 4.689}, "magnetic_order": "antiferromagnetic"}, {"method": "vdW-DF2", "program": "VASP 6.6.1", "values": {"volume": 11.0, "a": 10.574, "b": 6.097, "c": 4.779}, "magnetic_order": "antiferromagnetic"}, {"method": "vdW-DF3-opt2", "program": "VASP 6.6.1", "values": {"volume": 10.28, "a": 10.26, "b": 5.99, "c": 4.682}, "magnetic_order": "antiferromagnetic"}], "meta-GGAs": [{"method": "LAK", "program": "VASP 6.6.1", "values": {"volume": 10.5, "a": 10.42, "b": 6.018, "c": 4.689}, "magnetic_order": "antiferromagnetic"}, {"method": "MS2", "program": "VASP 6.6.1", "values": {"volume": 10.28, "a": 10.296, "b": 5.986, "c": 4.67}, "magnetic_order": "antiferromagnetic"}, {"method": "r²SCAN", "program": "our DFT code", "values": {"volume": 10.29, "a": 10.291, "b": 5.991, "c": 4.675}, "magnetic_order": "antiferromagnetic", "vCPU_hours": 2.3, "longest_run": "Our DFT code, r²SCAN single point with band energies (28 atoms, 140 k-points, bands at 74 k-points, spin-polarised): 88 s on 16 vCPUs (AMD EPYC)"}, {"method": "r²SCAN", "program": "VASP 6.6.1", "values": {"volume": 10.29, "a": 10.291, "b": 5.988, "c": 4.676}, "magnetic_order": "antiferromagnetic"}, {"method": "r²SCAN", "program": "ABINIT 10.8.3", "values": {"volume": 10.32, "a": 10.296, "b": 5.992, "c": 4.682}, "magnetic_order": "antiferromagnetic"}, {"method": "r²SCAN+D3", "program": "our DFT code", "caution": "Some of these results are doubtful; see the notes after them.", "values": {"volume": 10.35, "a": 10.378, "b": 5.983, "c": 4.665}, "magnetic_order": "antiferromagnetic", "vCPU_hours": 4.1, "longest_run": "Our DFT code, r²SCAN+D3 relaxation (28 atoms, 36 k-points, spin-polarised, 23 steps): 6.1 min on 16 vCPUs (AMD EPYC)"}, {"method": "r²SCAN+D4", "program": "our DFT code", "values": {"volume": 10.18, "a": 10.244, "b": 5.973, "c": 4.656}, "magnetic_order": "antiferromagnetic", "vCPU_hours": 3.6, "longest_run": "Our DFT code, r²SCAN+D4 relaxation (28 atoms, 36 k-points, spin-polarised, 9 steps): 2.7 min on 16 vCPUs (Intel Xeon)"}, {"method": "r²SCAN+rVV10", "program": "our DFT code", "values": {"volume": 10.15, "a": 10.22, "b": 5.972, "c": 4.655}, "magnetic_order": "antiferromagnetic", "vCPU_hours": 3.8, "longest_run": "Our DFT code, r²SCAN+rVV10 single point with band energies (28 atoms, 140 k-points, bands at 73 k-points, spin-polarised): 3.3 min on 16 vCPUs (Intel Xeon)"}], "functionals with a Hubbard U": [{"method": "PBE+U", "program": "our DFT code", "values": {"volume": 10.8, "a": 10.475, "b": 6.074, "c": 4.752}, "magnetic_order": "antiferromagnetic", "vCPU_hours": 3.0, "longest_run": "Our DFT code, PBE+U relaxation (28 atoms, 36 k-points, spin-polarised, 9 steps): 2.8 min on 16 vCPUs (Intel Xeon)"}, {"method": "r²SCAN+U", "program": "our DFT code", "values": {"volume": 10.38, "a": 10.317, "b": 6.009, "c": 4.688}, "magnetic_order": "antiferromagnetic", "vCPU_hours": 3.5, "longest_run": "Our DFT code, r²SCAN+U relaxation (28 atoms, 36 k-points, spin-polarised, 8 steps): 2.6 min on 16 vCPUs (Intel Xeon)"}], "hybrid functionals": [{"method": "B3LYP", "program": "our DFT code", "values": {"volume": 10.64, "a": 10.447, "b": 6.037, "c": 4.725}, "magnetic_order": "antiferromagnetic", "vCPU_hours": 15, "longest_run": "Our DFT code, B3LYP relaxation (28 atoms, 16 k-points, spin-polarised, 5 steps): 18 min on 16 vCPUs (Intel Xeon)"}, {"method": "HSE06", "program": "our DFT code", "values": {"volume": 10.4, "a": 10.343, "b": 6.004, "c": 4.689}, "magnetic_order": "antiferromagnetic", "vCPU_hours": 13, "longest_run": "Our DFT code, HSE06 relaxation (28 atoms, 16 k-points, spin-polarised, 5 steps): 12 min on 16 vCPUs (AMD EPYC)"}, {"method": "HSE06+D3", "program": "our DFT code", "caution": "Some of these results are doubtful; see the notes after them.", "values": {"volume": 10.09, "a": 10.214, "b": 5.956, "c": 4.642}, "magnetic_order": "antiferromagnetic", "vCPU_hours": 17, "longest_run": "Our DFT code, HSE06+D3 relaxation (28 atoms, 16 k-points, spin-polarised, 5 steps): 15 min on 16 vCPUs (AMD EPYC)"}, {"method": "HSEsol", "program": "our DFT code", "values": {"volume": 10.09, "a": 10.218, "b": 5.95, "c": 4.647}, "magnetic_order": "antiferromagnetic", "vCPU_hours": 21, "longest_run": "Our DFT code, HSEsol relaxation (28 atoms, 16 k-points, spin-polarised, 5 steps): 34 min on 16 vCPUs (Intel Xeon)"}, {"method": "PBE0", "program": "our DFT code", "values": {"volume": 10.39, "a": 10.338, "b": 6.002, "c": 4.688}, "magnetic_order": "antiferromagnetic", "vCPU_hours": 17, "longest_run": "Our DFT code, PBE0 relaxation (28 atoms, 16 k-points, spin-polarised, 5 steps): 18 min on 16 vCPUs (Intel Xeon)"}, {"method": "r²SCAN0", "program": "our DFT code", "values": {"volume": 10.18, "a": 10.254, "b": 5.971, "c": 4.653}, "magnetic_order": "antiferromagnetic", "vCPU_hours": 16, "longest_run": "Our DFT code, r²SCAN0 relaxation (28 atoms, 16 k-points, spin-polarised, 6 steps): 15 min on 16 vCPUs (AMD EPYC)"}, {"method": "r²SCANh", "program": "our DFT code", "values": {"volume": 10.24, "a": 10.269, "b": 5.982, "c": 4.667}, "magnetic_order": "antiferromagnetic", "vCPU_hours": 12, "longest_run": "Our DFT code, r²SCANh relaxation (28 atoms, 16 k-points, spin-polarised, 5 steps): 12 min on 16 vCPUs (Intel Xeon)"}]}, "without_a_value": [{"methods": ["SCAN in VASP"], "why": "Our set-up doesn't run it."}, {"methods": ["revTPSS in VASP"], "why": "Our set-up doesn't run it."}, {"methods": ["r²SCAN-L in VASP"], "why": "Our set-up doesn't run it."}, {"methods": ["OFR2 in VASP"], "why": "Our set-up doesn't run it."}], "notes_on_the_results": {"notes_on_several_methods": [{"methods": ["PBE+D3", "revPBE+D3", "r²SCAN+D3", "HSE06+D3"], "note": "D3's coefficients change steeply with this crystal's size, which may have given it a false cell, energy, modulus or magnetic order."}]}}